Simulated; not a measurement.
{"formula": "WTe2", "space_group": "Pmn2_1", "property": "relaxed structure and ground state", "method": {"name": "rev-vdW-DF2", "program": "VASP 6.6.1", "in_general": "The crystal is relaxed with density functional theory in VASP, a plane-wave PAW code, using rev-vdW-DF2, a nonlocal van der Waals functional, with spin. DFT starts from a learned potential's guess (PET-MAD or PET-OMat) where that lies near the starting structure, and from the starting structure too where the guess goes far. A few collinear magnetic orders are tried wherever a moment survives, and the relaxation keeps the starting symmetry unless such an order lowers it. All this is at 0 K, for perfectly ordered crystals, without zero-point energy, spin–orbit coupling or a Hubbard U. VASP gives the energies, forces and stresses, and our own optimiser moves the atoms and the cell, with the stress corrected for the finite cutoff."}, "values": {"volume_Å3_per_atom": 26.06, "density_g_per_cm3": 9.33, "formation_energy_eV_per_atom": -0.075, "band_gap_eV": 0.0, "magnetic_order": "none"}, "structure": {"cell": {"a": 3.501, "b": 6.287, "c": 14.206}, "sites": [["W", "2a", 0, 0.0484, 0], ["W", "2a", 0, 0.5974, 0.4845], ["Te", "2a", 0, 0.201, 0.3893], ["Te", "2a", 0, 0.3051, 0.8443], ["Te", "2a", 0, 0.6519, 0.0951], ["Te", "2a", 0, 0.8526, 0.6403]], "relaxed_in": "rev-vdW-DF2", "starting_structure": "a calculated one from the Materials Project", "before_relaxation": {"space_group": "Pmn2_1", "cell": {"a": 3.519, "b": 6.302, "c": 15.006}, "sites": [["W", "2a", 0, 0.044, 0], ["W", "2a", 0, 0.6004, 0.4856], ["Te", "2a", 0, 0.2042, 0.3955], ["Te", "2a", 0, 0.3027, 0.8545], ["Te", "2a", 0, 0.648, 0.0901], ["Te", "2a", 0, 0.8577, 0.6312]]}}, "notes_on_the_results": {"notes": ["Relaxed WTe₂: space group Pmn2_1, 12 atoms in the primitive cell, 26.06 Å³ per atom, 9.33 g/cm³", "Neighbours: W1 has 6 Te at 2.72 to 2.84 Å and 4 W (2 at 2.84 and 2 at 3.50 Å) [WTe₆ octahedron, angles 76 to 117°]. W2 has 6 Te at 2.72 to 2.84 Å and 4 W (2 at 2.84 and 2 at 3.50 Å) [WTe₆ octahedron, angles 77 to 117°]. Te1 has 3 W (2 at 2.83 and 1 at 2.84 Å). Te2 has 3 W (2 at 2.72 and 1 at 2.74 Å). Te3 has 3 W (2 at 2.83 and 1 at 2.84 Å). Te4 has 3 W (2 at 2.72 and 1 at 2.73 Å).", "The strongest bonds, judged by their lengths, form layers, and the shortest contact between those is Te–Te at 3.96 Å.", "Formation energy: −0.075 eV per atom, from bcc W (space group Im-3m) and trigonal Te (space group P3_121).", "Magnetism: no moments. No lower state came from starting with parallel spins.", "Band gap (rev-vdW-DF2): none, as the valence and conduction bands overlap, by at least 0.17 eV. The density of states at the Fermi level, averaged over about 0.1 eV, is 0.20 per eV per atom."]}, "run_times": {"this_calculation": ["VASP, rev-vdW-DF2 single point, 3 runs (12 atoms, light settings): from 49 s (16 k-points, spin-polarised) to 2.9 min (80 k-points, spin-polarised) on 16 vCPUs, summing to 4.7 min.", "The learned potential PET-OMat, finite-difference Hessian to precondition DFT's relaxation, 3 runs (12 atoms): 9 to 16 s each on 4 vCPUs (AMD EPYC), summing to 35 s.", "VASP, rev-vdW-DF2 relaxation, 3 runs (12 atoms): from 5.5 min (160 k-points, 3 steps) to 7.9 min (56 k-points, 8 steps) on 16 vCPUs, summing to 20 min.", "VASP, rev-vdW-DF2 single point with band energies (12 atoms, 160 k-points, bands at 382 k-points): 13 min on 16 vCPUs (AMD EPYC).", "Together these used 10 vCPU-hours."]}}